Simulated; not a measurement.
{"formula": "MgZr2Cu2", "space_group": "P4_2/mnm", "property": "magnetic moments under pressure", "method": {"name": "r²SCAN, from cells of slightly less and more volume with the shape and atoms relaxed, at 0 K", "program": "dft", "known_error": "In our tests of r²SCAN on three strongly magnetic metals, the net moment's fall with pressure was within 12% of the measured one in two of them, but three times too small in YFe₂, and in 29 crystals whose d ln m/d ln V was 1 or more, another meta-GGA found no magnetic order in half, and typically differed by a factor of two in the rest."}, "caution": "The crystal's structure or ground state is in some doubt; see the notes after the results.", "structure": {"cell": {"a": 7.338, "c": 6.661}, "sites": [["Mg", "4d", 0, 0.5, 0.25], ["Zr", "4f", 0.152, 0.152, 0], ["Zr", "4g", 0.3095, 0.6905, 0], ["Cu", "8j", 0.3761, 0.3761, 0.2027]], "relaxed_in": "r²SCAN", "starting_structure": "a guess, made by putting other elements into another crystal's structure, and relaxing or resizing it with learned potentials"}, "values": {"log_moment_slope_with_log_volume": 1.62, "hydrostatic_bulk_modulus_GPa": 105}, "ground_state": {"method": "r²SCAN", "program": "dft", "energy_above_hull_meV_per_atom": 0, "magnetic_order": "ferromagnetic", "kind_of_order_is_decided_in_this_method": false}, "notes_on_the_results": {"notes": ["With 2% less and more volume (steps of 0.02 in ln V), and the shape and atoms relaxed, in the same magnetic order, the pressure changes by +2.19 and −2.01 GPa, which is a bulk modulus of 105 GPa. Each 1% of volume changes a by 0.36% and c by 0.28%.", "The integral of the spin density's size, which is 0.20 μB per atom, changes by −3.28% when squeezed and by +3.21% when stretched, so d ln m/d ln V is 1.62. The net moment changes by −0.033 and +0.032 μB per formula unit.", "The remaining notes are on the crystal's structure and ground state.", "The magnetic order is undecided, since the lowest states are too close to rank with confidence. DFT often gives a metal weak moments that the real one lacks, so this one's may not be real."]}, "run_times": {"this_property": ["r²SCAN relaxation in a fixed cell, 5 runs (20 atoms, 250 k-points, spin-polarised): from 43 s to 1.7 min (both of those: 3 steps) on 16 vCPUs, summing to 5.8 min."]}}